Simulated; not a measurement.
{"formula": "Cr2MnRuN", "space_group": "Amm2", "property": "magnetocrystalline anisotropy and orbital moments", "method": {"name": "r²SCAN with spin–orbit coupling, in the projected form, by second variation, summed by tetrahedra, without the spins' canting", "program": "dft", "known_error": "On 20 ferromagnetic metals in our tests, given their measured structures and orders, it had the measured easy direction for 16 and the anisotropy constant within a factor of two for 10, but another order can reverse its sign. r²SCAN has no unique form for spins that can tilt. On 60 random magnets with small cells, in the DFT code but with smearing, older PAW data and coarser k-meshes, the spin–orbit part in its multicollinear form, which we trust less, differed from the projected form's by a median of 21%, and had the other sign for 6."}, "notes": ["An element's sites are numbered as they come in the structure.", "The remaining notes are on the crystal's structure and ground state.", "r²SCAN can give a metal moments that are too large, or that the real one lacks, and can choose the wrong order.", "r²SCAN puts the magnetic metals Cr, Fe and Co too low in energy beside many of their compounds, so this crystal's energy above the hull may be too high."], "structure": {"cell": {"a": 3.913, "b": 5.494, "c": 5.483}, "sites": [["Cr", "4d", 0, 0.2408, 0], ["Mn", "2b", 0.5, 0, 0.2867], ["Ru", "2b", 0.5, 0, 0.7822], ["N", "2a", 0, 0, 0.2591]], "relaxed_in": "r²SCAN", "starting_structure": "a calculated one from the Alexandria database"}, "values": {"anisotropy_constant_MJ_per_m3": 1.77, "anisotropy_energy_meV_per_magnetic_atom": 0.22, "easy_axis": "b", "hard_axis": "c", "direction_is_clear_of_the_k_point_error": true, "orbital_moments_μB": {"spins along b": {"Cr": -0.001, "Mn": 0.009, "Ru": 0.055}, "spins along a": {"Cr": -0.005, "Mn": 0.028, "Ru": 0.029}}}, "ground_state": {"method": "r²SCAN", "program": "dft", "energy_above_hull_meV_per_atom": 213, "magnetic_order": "antiferromagnetic"}, "notes_on_the_results": {"notes": ["In the calculated order, spins are parallel out to 2.65 Å, and opposed in all of the Cr–Mn pairs at 2.69 Å and in all of the Cr–Cr pairs at 2.74 Å. The real crystal's pattern can be another.", "Spin–orbit coupling is added to the collinear state by second variation. In r²SCAN the spin moments within atomic spheres are Cr ±1.92, Mn ±2.95, Ru ±0.38, N ±0.04 μB. The magnetic atoms are taken to be those of Cr and Mn.", "The easiest direction is b. Spins along a cost 0.217 meV per magnetic atom more, and along c, the hardest, 0.284. The barrier between the first two is K = 1.77 MJ/m³, to within about 0.08 from the k-points and how they are summed.", "In meV per magnetic atom, the energy along a less that along b is made of +0.199 from spin–orbit coupling in second variation with smearing, +0.007 from removing the smearing and +0.012 from the dipolar fields between the atoms (without a sample's shape). Half the change in each element's spin–orbit energy is Cr −0.015, Mn +0.008, Ru +0.202, N +0.001. That splits what two elements cause together equally between them, and would add up to the first part if second order were exact.", "Orbital moments are means over a site's atoms, projected on orthogonalised (Löwdin) atomic orbitals, in second variation, and positive where parallel to the atom's spin.", "The dipolar part is summed over the spin density of the run without spin–orbit coupling. It leaves out each atom's field on itself, taking an atom to be all the points that lie nearest to it. With touching spheres as the atoms, it would be +0.013 meV per magnetic atom, in place of +0.012.", "In its projected form, r²SCAN sees the spin density only along the direction that is being tested, so a tilt of the spins away from that direction has no exchange field. Symmetry lets the spins cant when they lie along some of these directions. The projected form leaves out the energy of that canting, which can exceed the whole anisotropy, and reverse its sign.", "The finest k-mesh has 3,456 points. The directions' energies are summed on it by tetrahedra, which have no smearing but converge more slowly with the k-mesh. The density, the spin and orbital moments and the elements' shares have a Gaussian smearing of 0.1 eV. The PAW data and the cutoff, of 561 eV, are the defaults of the DFT code.", "The anisotropy is for 0 K, and includes the dipolar energy. We haven't tested the orbital moments against measurements. The anisotropy belongs to the distorted crystal, and can be quite different in space group P4/mmm, with which the relaxation began.", "The remaining notes are on the crystal's structure and ground state.", "The crystal's relaxation began in space group P4/mmm with 5 atoms in the primitive cell, and didn't keep that symmetry.", "Against the structure on which the magnetic orders were first compared, the lowest one's relaxation shifts atoms by up to 0.11 Å."]}, "run_times": {"this_property": ["r²SCAN single point (10 atoms, 432 k-points, spin-polarised): 99 s on 4 vCPUs (Intel Xeon).", "NumPy and SciPy, dipolar sum over the spin density: 4 s on 4 vCPUs (Intel Xeon).", "r²SCAN single point with force-theorem magnetic anisotropy, continued from the converged state (10 atoms, 432 k-points, 3,456-point k-mesh for the non-self-consistent bands, spin-polarised): 13 min on 4 vCPUs (Intel Xeon).", "Together these used 61 vCPU-minutes."]}}